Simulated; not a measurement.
{"formula": "La2O3", "space_group": "Ia-3", "property": "point defect", "of": {"defect": "O vacancy"}, "method": {"name": "HSE06 supercell at one k-point, with the atoms relaxed from where r²SCAN left them after a search in PBEsol, and corrected for its size, with r²SCAN's changes of energy in a larger supercell of 160 atoms", "program": "VASP 6.6.1, with our DFT code for the band gap and the permittivities, and pydefect 0.10.1 for the correction", "known_error": "Seven anion vacancies' levels were 0.5 eV from measured ones on average; those tests had no larger supercell and no relaxation in the hybrid."}, "notes": ["Charges from +2 to −2 were calculated, in a supercell of 80 atoms whose images lie 11.4 Å apart. There, at one mean-value k-point, away from Γ, VASP relaxed nine defect structures with PBEsol, and then, with r²SCAN, the best at each charge that the defect held. A relaxation stops, often at its first step in the second functional, once it is predicted to gain under 4 meV more in the first or 8 meV in the second, and that gain is counted. One that runs out of steps may have up to 50 meV left. The size correction (after Kumagai and Oba) uses a static permittivity of 17.3.", "The remaining notes are on the crystal's structure and ground state.", "The gap in r²SCAN is typically 20 to 30% too narrow, by our tests."], "caution": "Some of these results are doubtful; see the notes after them.", "structure": {"cell": {"a": 11.379}, "sites": [["La", "8a", 0, 0, 0], ["La", "24d", 0.2789, 0, 0.25], ["O", "48e", 0.102, 0.1393, 0.6285]], "relaxed_in": "r²SCAN", "starting_structure": "a calculated one from the Materials Project"}, "values": {"host_band_gap_eV": 4.94, "stable_charges": [2, 1, 0, -1], "transition_levels": [{"charges": "+2/+1", "above_valence_band_eV": 3.08, "below_conduction_band_eV": 1.86}, {"charges": "+1/0", "above_valence_band_eV": 4.19, "below_conduction_band_eV": 0.76}, {"charges": "0/-1", "above_valence_band_eV": 4.56, "below_conduction_band_eV": 0.38}], "capture_of_a_carrier": {"charge_before": 1, "captures": "hole", "zero_phonon_line_eV": 3.08, "relaxation_energy_eV": 0.71, "mean_phonon_energy_meV": 49, "huang_rhys_factor": 14.5, "classical_barrier_to_nonradiative_capture_eV": 1.96, "emission_peak_if_radiative_eV": 2.37, "emission_width_at_300_K_eV": 0.51}}, "ground_state": {"method": "r²SCAN", "program": "our DFT code", "energy_above_hull_meV_per_atom": 0, "magnetic_order": "none"}, "notes_on_the_results": {"notes": ["VASP then relaxed the perfect cell and four of the defect's structures in HSE06, on the same lattice. The perfect cell's atoms moved by up to 0.01 Å, which gained 0.00 eV, and the defect's structures were given the same moves beforehand. The valence-band top is the perfect cell's highest level, moved by r²SCAN's step from its k-point to the true top. The gap of 4.94 eV is HSE06's by our DFT code on r²SCAN's structure, plus the 0.02 eV by which relaxing widened it at the cell's k-point.", "With r²SCAN, VASP also relaxed the states that are stable or nearly so in a larger supercell, of 160 atoms whose images lie 16.1 Å apart, and corrected them likewise. That changed their energies by 0.00 eV at +2, 0.00 eV at +1, +0.01 eV at 0 and +0.03 eV at −1. HSE06 wasn't run in that cell, and its energies at those charges are given the same changes.", "As the Fermi level rises through the gap, the defect's charge goes from +2 to +1, then 0, then −1. (+2/+1) lies 3.08 eV above the valence-band top and 1.86 eV below the conduction-band bottom. (+1/0) lies 4.19 eV above the valence-band top and 0.76 eV below the conduction-band bottom. (0/−1) lies 4.56 eV above the valence-band top and 0.38 eV below the conduction-band bottom.", "Counting from the valence-band top, the study from r²SCAN's energies, in HSE06's gap of 4.92 eV on r²SCAN's structure, has (+2/+1) at 2.97 eV; (+1/0) at 4.13 eV; (0/−1) at 4.42 eV.", "At a charge of +2, its 4 nearest La (at first 2.42 to 2.50 Å away) move about 0.2 Å outwards. At a charge of +1, with one unpaired electron and 78% of the atoms' spin on four La, its 4 nearest La (at first 2.42 to 2.50 Å away) move about 0.15 Å outwards. At a charge of 0, its 4 nearest La (at first 2.42 to 2.50 Å away) move about 0.1 Å outwards. At a charge of −1, with one unpaired electron and 63% of the atoms' spin on five La, its 4 nearest La (at first 2.42 to 2.50 Å away) move by up to 0.3 Å outwards.", "The defect's own relaxation in HSE06 gained 0.03 eV at +2, 0.00 eV at +1, 0.01 eV at 0 and 0.01 eV at −1.", "At a charge of +1 the defect can capture a hole from the valence-band top, which frees 3.08 eV. The atoms then move, by 2.2 amu^½ Å in mass-weighted distance, and give 0.71 eV to phonons, so the emission peaks at 2.37 eV. Of that relaxation, 0.31 eV is the correction for the cell's size, mostly for the ions' polarisation beyond it. The motion and its forces are only those within the cell. By the forces that set off that motion, the phonons' mean energy is 49 meV, and so the Huang–Rhys factor is 15. That makes the band 0.44 eV wide at half its height in the cold, and 0.51 eV at 300 K. The two states' parabolas cross 2.0 eV up, which is the classical barrier to capture without light. Any error in HSE06's gap passes into these energies. Stiff modes rule the phonons' mean energy, so the Huang–Rhys factor is a lower bound. In our one test, HSE06 put the emission of C in GaN 0.6 eV too low.", "Much of the conduction-band bottom lies on La, whose 4f levels r²SCAN misplaces, so the defect's levels are less sure than usual.", "HSE06 often makes so wide a gap too narrow, by a few tenths of an eV or, in the widest, by over 2 eV, so levels may lie further from one edge or both than is given, and one just inside the true gap may be missed.", "Another form of this crystal is 3 meV per atom lower, so this one may be unstable to a distortion that this supercell can't hold."]}, "run_times": {"this_property": ["Our DFT code, r²SCAN single point (40 atoms, 3×3×3 k-mesh): 14 s on 4 vCPUs (AMD EPYC).", "Our DFT code, HSE06 single point with band energies (40 atoms, 2×2×2 k-mesh, bands at 2 k-points): 3.7 min on 16 vCPUs (AMD EPYC).", "Our DFT code, r²SCAN single point with band energies (40 atoms, 3×3×3 k-mesh, bands at 4 k-points): 11 s on 16 vCPUs (AMD EPYC).", "Our DFT code, r²SCAN DFPT Γ-point phonons, permittivity and Born charges with their ground state (40 atoms, 3×3×3 k-mesh, further k-points of its own for the field's response): 2.3 min on 16 vCPUs (AMD EPYC).", "pydefect, finite-size charge corrections, 18 runs: 2 to 3 s each on 4 vCPUs (AMD EPYC), summing to 45 s.", "Its runs, timed or not, include those on the perfect crystal, and the semilocal search for the defect's structures."]}}